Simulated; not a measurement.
{"formula": "CsSbClF3", "space_group": "I-42m", "property": "band gap", "method": {"name": "HSE06, without phonons or spin–orbit coupling, but for the values that name the coupling", "program": "dft", "known_error": "In our tests on ten ionic halides to which it gave 4 to 6 eV, HSE06 was 1.1 to 2.6 eV narrower than the measured band gap."}, "notes": ["HSE06's band edges were sought on its k-mesh, at points where the ground state's bands lie at or near their edges, and where its own levels pointed to a narrower gap. So a place that symmetry doesn't fix is usually taken from those bands, and is only rough.", "The change that spin–orbit coupling makes to the gap is from HSE06 made self-consistent with it.", "Coordinates of k are in the reciprocal axes of the conventional cell."], "values": {"band_gap_eV": 4.75, "gap_type": "indirect", "valence_top_at": "Γ", "conduction_bottom_at": "near k = (0.73, 0, 0.07)", "least_direct_gap_eV": 4.8, "least_direct_gap_at": "zone-boundary point k = (0, 0, 1)", "band_gap_with_spin_orbit_eV": 4.59, "gap_type_with_spin_orbit": "direct, or nearly so", "least_direct_gap_with_spin_orbit_eV": 4.59}, "structure": {"cell": {"a": 9.898, "c": 11.705}, "sites": [["Cs", "4d", 0, 0.5, 0.25], ["Cs", "4e", 0, 0, 0.1964], ["Sb", "8i", 0.2105, 0.2105, 0.459], ["Cl", "8f", 0.2912, 0, 0], ["F", "8i", 0.2209, 0.2209, 0.8148], ["F", "16j", 0.0316, 0.2243, 0.3829]], "relaxed_in": "r²SCAN", "starting_structure": "a measured one from the Crystallography Open Database"}, "ground_state": {"method": "r²SCAN", "program": "dft", "energy_above_hull_meV_per_atom": 0, "band_gap_eV": 4.1, "band_gap_with_spin_orbit_eV": 3.96, "magnetic_order": "none"}, "run_times": {"this_property": ["HSE06 single point with band energies, 2 runs (24 atoms, 2×2×2 k-mesh, bands at 2 k-points): 37 to 44 s each on 16 vCPUs (AMD EPYC).", "HSE06+SOC single point with band energies (24 atoms, 2×2×2 k-mesh, bands at 2 k-points): 3.6 min on 32 vCPUs (AMD EPYC).", "Together these used 2.3 vCPU-hours."]}}